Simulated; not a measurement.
{"series": "Capture at the (0/-1) level of interstitial Ru, in several hosts", "what_changes": "the host", "about": "These values are gathered from the members' own records, and the series may have further members that aren't given here. A pair of members is compared in the methods that have both. The methods disagree on it if two put it in opposite orders, each by more than any stated margin, and it's otherwise too close to tell if one is within that margin. Signs are counted likewise. A percentage is null where the mean size is within the margin. Agreement between methods doesn't show that they're right.", "quantities": [{"quantity": "the level above the valence band, in eV", "methods_and_checks": ["DFT, in supercells of 120 to 224 sites, with the screened hybrid HSE06, r²SCAN with 1/ε∞ of exact exchange (DD-r²SCAN), the middle-range hybrid HISS and plain r²SCAN. Each has its own band edges and its own curves, along the line between the two charges' minima. A small v is a vacancy. HSE06's levels passed their lab check, missing 55 measured ones, mostly in Si, Ge and GaN, by 0.13 eV on average (10% of the gap), while HISS's and r²SCAN's failed it. HSE06's differences within a host missed by 0.14 eV, nearly their own mean size, its only three in oxides were about 0.4 eV too shallow, and no gate oxide or silicon nitride was checked."], "members": [{"member": "Ru_i in 4H-SiC", "note": "0 is never the stable charge. Its own record has further notes.", "HSE06": 2.18, "DD-r²SCAN": 2.26, "HISS": 2.57, "r²SCAN": 1.72}, {"member": "Ru_i in α-Al₂O₃", "note": "-1 is never the stable charge. Its own record has further notes.", "HSE06": 6.68, "DD-r²SCAN": 8.04, "HISS": 7.61, "r²SCAN": 5.83}], "agreement": {"margin": 0.03, "all methods": {"on_each_member's_sign": {"agree": 2, "disagree": 0}, "on_each_pair's_order": {"agree": 1, "disagree": 0}}, "DD-r²SCAN against HSE06": {"on_each_member's_sign": {"agree": 2, "disagree": 0}, "on_each_pair's_order": {"agree": 1, "disagree": 0}, "mean_absolute_difference_as_percent_of_the_mean_size": 16.3, "mean_absolute_difference_in_changes_between_members_as_percent_of_their_mean_size": 28.4}, "HISS against HSE06": {"on_each_member's_sign": {"agree": 2, "disagree": 0}, "on_each_pair's_order": {"agree": 1, "disagree": 0}, "mean_absolute_difference_as_percent_of_the_mean_size": 14.9, "mean_absolute_difference_in_changes_between_members_as_percent_of_their_mean_size": 12.0}, "r²SCAN against HSE06": {"on_each_member's_sign": {"agree": 2, "disagree": 0}, "on_each_pair's_order": {"agree": 1, "disagree": 0}, "mean_difference": -0.655, "mean_absolute_difference_as_percent_of_the_mean_size": 14.8, "mean_absolute_difference_in_changes_between_members_as_percent_of_their_mean_size": 8.7}}}, {"quantity": "the mean of the two charges' relaxation energies, in eV", "methods_and_checks": ["DFT, in supercells of 120 to 224 sites, with the screened hybrid HSE06, r²SCAN with 1/ε∞ of exact exchange (DD-r²SCAN), the middle-range hybrid HISS and plain r²SCAN. Each has its own band edges and its own curves, along the line between the two charges' minima. A small v is a vacancy. These missed their lab check: 20 in HSE06, mostly in GaN, were too large by 0.17 eV on average (53% of their mean), as an offset and not a factor, though changes within a host were good to 28%."], "members": [{"member": "Ru_i in 4H-SiC", "note": "0 is never the stable charge. Its own record has further notes.", "HSE06": 0.67, "DD-r²SCAN": 0.67, "HISS": 0.75, "r²SCAN": 0.6}, {"member": "Ru_i in α-Al₂O₃", "note": "-1 is never the stable charge. Its own record has further notes. HSE06's, DD-r²SCAN's, HISS's and r²SCAN's rest on an extended curve.", "HSE06": 2.88, "DD-r²SCAN": 3.0, "HISS": 3.0}]}, {"quantity": "the classical barrier to capturing an electron, in eV, where the level is in the gap and the curves give one under 2.5", "methods_and_checks": ["DFT, in supercells of 120 to 224 sites, with the screened hybrid HSE06, r²SCAN with 1/ε∞ of exact exchange (DD-r²SCAN), the middle-range hybrid HISS and plain r²SCAN. Each has its own band edges and its own curves, along the line between the two charges' minima. A small v is a vacancy. These missed their lab check: half of 16 in HSE06 were 0.12 to 2.3 eV where the measured activation energy is under 0.09, so a high one doesn't show that the real capture is slow."], "members": [{"member": "Ru_i in 4H-SiC", "note": "0 is never the stable charge. Its own record has further notes. r²SCAN's rests on an extended curve.", "HSE06": 0.02, "HISS": 0.05, "r²SCAN": 0.01}, {"member": "Ru_i in α-Al₂O₃", "note": "-1 is never the stable charge. Its own record has further notes. HSE06's, DD-r²SCAN's and r²SCAN's rest on an extended curve."}]}]}